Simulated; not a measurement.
{"material": "amorphous SiO₂/largely crystalline HfO₂ with an oxide layer of 50% Ce and 50% Te", "family": "dipole layers between amorphous silica and largely crystalline hafnia", "design": {"dopant": "Ce", "codopant": "Te", "share": 50}, "added_cations_1e14_per_cm2": {"Ce": 3.63, "Te": 3.63}, "method": "Learned potentials made this structure. NEP89 quenched the two films, and PET-MAD relaxed them, and then, with every mass set to 25 u, melted the middle of the stack at 5000 K, held it at 3200 K for 4.5 ps, cooled it to 1400 K in 9 ps and then to 100 K, and relaxed it. r²SCAN at 500 eV (PAW, Γ point, dipole correction) then relaxed it for up to 12 steps, towards 0.12 eV/Å. Atoms tagged 0 stayed where the potentials put them, and those tagged 2 moved as one body. The undoped stacks' and crystalline oxides' values were calculated beforehand in the DFT code, with the same PAW files. A threshold shift is the vacuum step of a blank, which is the same stack with a layer of HfO₂, less this stack's.", "check_against_measurements": "This method missed its check: for six elements, differences between mean shifts were 0.32 V off, where 0.25 was allowed and predicting no change gives 0.44. That supports a large change's direction, and not its size. The other quantities are unchecked. No measured shift was compared for Ce. No measured shift was compared for Te.", "limits": "There is no silicon channel, gate metal or fixed charge, and the layer was put at the interface by hand. The potentials have no explicit long-range electrostatics. PET-MAD's energies favour large dipoles more than r²SCAN's do, so it probably exaggerates differences between layers. The slab's free faces can set its gap. The melt's height is fixed by an assumed volume for each oxide, which the added thickness mostly repeats.", "note": "This is one small glass. Its step scatters from glass to glass by 0.6 to 1.2 V, depending on the layer, so only the mean of many is a prediction. A state's shares are as the DFT code divides it among the atoms, and another division would give other shares.", "zero_of_the_shifts": "The blank only adds HfO₂ to HfO₂, which should shift nothing, yet its vacuum step lies 0.26 ± 0.05 V from that of the stack with no layer, for an unknown cause. So the zero of these shifts is unsure by about that much, and those from the blank were mostly more negative than the measured ones.", "threshold_shift_of_all_cells_V": {"mean": -0.607, "standard_error": 0.07, "cells": 121, "mean_from_the_stack_with_no_layer": -0.352}, "r2SCAN": {"vacuum_step_hafnia_less_silica_eV": -0.333, "slab_gap_eV": 1.296, "highest_filled_state_shares": {"Si": 0.0, "O": 0.96, "Hf": 0.04, "Ce": 0.0, "Te": 0.0}, "lowest_empty_state_shares": {"Si": 0.0, "O": 0.03, "Hf": 0.0, "Ce": 0.97, "Te": 0.0}, "threshold_shift_V": -1.361, "largest_force_left_eV_per_angstrom": 0.12, "dopants": {"Ce": {"effective_coordination_number": 4.11, "oxygen_bond_angstrom": 2.169, "share_of_its_oxygens_on_Si": 0.56, "share_of_its_oxygens_on_Hf": 0.25}, "Te": {"effective_coordination_number": 3.54, "oxygen_bond_angstrom": 1.94, "share_of_its_oxygens_on_Si": 0.33, "share_of_its_oxygens_on_Hf": 0.67}}, "Si_O_Si_bridges": 40, "oxygens_on_one_Si": 16, "O_O_bonds": 0}, "structure_from_the_learned_potentials": {"cell_angstrom": [10.5, 10.5, 30.0], "elements": "Si O O O O O Si O O O O O Si Si O Si O O O Si O O O Si O Si Si Si O O Si Si O Si Si Si O O O Si Si O Si O O Si O O O O O Si O Si O O O O Si O Si O Si O O O O O O O O O O O O O O O Hf Hf O O O O O Hf Hf Hf Hf O O O O O O O Hf O Hf Hf O Hf O Hf Hf O O O O O Hf O O O O O O Hf O O O Hf O O Hf Hf O Hf O O Hf O Hf Hf O Hf O O O O O O Hf Hf O O Ce O O O Te Ce O O Te Te Ce O Ce O O O Te O O O O O", "tags": "110111110011111110000100100001110110001000001000001010101010001011100111111222121221212111212211212222212221112112122112121111122212212211122211111111111111111111111111", "positions_angstrom": [[10.217, 2.287, 11.954], [0.948, 3.359, 12.078], [5.498, 1.942, 7.966], [6.005, 8.19, 12.417], [8.774, 2.943, 12.274], [3.124, 7.552, 10.64], [2.318, 6.571, 9.6], [3.422, 8.478, 13.083], [8.62, 5.064, 6.866], [3.021, 6.167, 8.172], [4.007, 1.465, 12.685], [10.048, 5.394, 11.344], [2.493, 8.623, 11.733], [7.533, 3.855, 12.795], [1.812, 5.66, 12.864], [10.381, 0.369, 17.493], [8.71, 7.61, 11.307], [2.45, 4.68, 5.963], [6.457, 4.384, 8.195], [3.416, 8.642, 6.427], [3.221, 0.674, 7.606], [8.295, 5.828, 9.39], [1.993, 8.897, 7.223], [6.089, 3.212, 7.144], [2.147, 0.091, 14.824], [8.752, 9.887, 7.488], [2.376, 6.126, 6.657], [6.188, 8.374, 7.978], [5.011, 3.895, 6.14], [3.726, 1.709, 10.072], [1.037, 4.923, 11.658], [3.868, 0.664, 11.3], [9.232, 0.253, 6.189], [8.607, 6.052, 10.968], [1.748, 5.699, 14.499], [0.744, 7.982, 7.75], [3.233, 3.182, 7.959], [9.786, 8.64, 7.661], [1.001, 7.496, 9.272], [7.53, 5.58, 7.982], [8.826, 3.444, 6.767], [0.48, 1.343, 7.806], [0.002, 1.269, 6.246], [3.533, 9.895, 5.397], [1.948, 5.192, 10.342], [3.462, 3.5, 6.359], [7.404, 2.807, 6.296], [4.726, 8.61, 7.36], [8.807, 0.345, 8.807], [3.287, 2.171, 5.452], [1.007, 8.365, 12.247], [3.953, 1.818, 8.508], [2.576, 10.171, 11.247], [2.821, 0.724, 6.0], [0.574, 6.684, 15.019], [9.991, 2.781, 5.84], [6.146, 3.011, 12.793], [9.069, 2.975, 8.309], [6.311, 9.168, 11.112], [6.768, 6.92, 7.56], [9.789, 1.638, 8.866], [0.836, 6.633, 6.819], [5.234, 1.966, 13.697], [7.237, 9.408, 7.314], [5.126, 10.249, 10.989], [10.232, 1.74, 10.402], [0.074, 1.075, 12.915], [3.229, 7.18, 5.746], [1.272, 0.677, 5.486], [7.598, 10.014, 11.594], [7.502, 5.19, 11.848], [6.29, 8.477, 9.618], [8.957, 5.409, 20.877], [7.513, 9.533, 16.626], [8.914, 1.798, 21.001], [10.04, 5.414, 24.554], [1.983, 5.419, 24.593], [7.551, 3.671, 22.785], [2.486, 1.927, 19.193], [0.835, 0.164, 24.174], [7.408, 5.286, 16.948], [10.077, 3.663, 22.597], [1.984, 8.913, 24.593], [3.123, 6.53, 14.887], [4.785, 5.425, 24.535], [10.294, 0.142, 20.521], [3.415, 8.918, 23.059], [10.384, 3.622, 20.491], [7.199, 8.854, 18.54], [6.48, 0.296, 18.888], [4.786, 1.925, 24.537], [0.964, 1.84, 20.656], [10.077, 7.165, 22.597], [4.826, 7.17, 22.577], [3.986, 3.36, 18.848], [6.161, 1.912, 20.83], [8.668, 5.421, 23.081], [3.817, 5.346, 20.994], [8.668, 1.921, 23.081], [0.835, 7.166, 24.176], [7.553, 7.173, 22.786], [6.076, 0.173, 24.169], [4.785, 8.922, 24.533], [2.378, 8.883, 19.098], [0.837, 3.665, 24.176], [2.297, 0.165, 22.775], [4.825, 3.668, 22.58], [1.218, 3.542, 18.872], [1.54, 4.222, 15.084], [7.695, 4.283, 14.356], [6.078, 3.672, 24.168], [3.534, 7.156, 18.898], [6.075, 8.775, 20.317], [7.225, 5.423, 24.598], [3.636, 1.953, 20.909], [2.3, 3.668, 22.778], [10.04, 8.921, 24.553], [4.172, 7.106, 16.858], [3.617, 0.134, 19.009], [1.987, 1.914, 24.593], [6.563, 3.525, 18.903], [6.078, 7.173, 24.166], [8.998, 3.422, 19.088], [2.68, 8.474, 16.923], [4.848, 7.084, 20.452], [7.614, 1.89, 19.433], [6.221, 5.631, 20.112], [3.416, 1.918, 23.061], [7.228, 1.924, 24.603], [7.549, 0.174, 22.787], [5.118, 3.76, 20.46], [7.225, 8.924, 24.599], [3.416, 5.42, 23.061], [5.049, 0.117, 20.442], [2.297, 7.168, 22.774], [8.667, 8.924, 23.08], [0.135, 1.585, 16.477], [5.795, 7.722, 17.801], [0.859, 5.535, 20.265], [4.824, 0.171, 22.58], [10.045, 1.915, 24.55], [10.076, 0.161, 22.594], [10.002, 7.336, 20.397], [7.923, 5.19, 18.934], [4.231, 5.046, 16.757], [8.929, 9.059, 20.925], [1.7, 2.059, 14.952], [5.223, 7.903, 15.064], [8.414, 7.3, 19.052], [1.134, 0.238, 18.603], [4.67, 7.088, 13.463], [1.116, 8.782, 15.185], [10.328, 9.46, 16.716], [3.607, 8.883, 20.893], [8.625, 5.541, 15.538], [4.605, 3.204, 16.887], [7.258, 9.307, 14.681], [0.951, 9.002, 20.609], [9.658, 9.506, 11.892], [9.174, 0.462, 18.653], [9.382, 9.275, 13.916], [0.795, 7.5, 18.742], [1.213, 5.54, 18.339], [4.312, 2.783, 14.802], [2.909, 2.273, 16.958], [6.109, 0.737, 14.258], [7.854, 7.073, 14.835], [9.911, 5.443, 17.854]]}, "structure_after_r2SCAN": {"cell_angstrom": [10.5, 10.5, 30.0], "elements": "Si O O O O O Si O O O O O Si Si O Si O O O Si O O O Si O Si Si Si O O Si Si O Si Si Si O O O Si Si O Si O O Si O O O O O Si O Si O O O O Si O Si O Si O O O O O O O O O O O O O O O Hf Hf O O O O O Hf Hf Hf Hf O O O O O O O Hf O Hf Hf O Hf O Hf Hf O O O O O Hf O O O O O O Hf O O O Hf O O Hf Hf O Hf O O Hf O Hf Hf O Hf O O O O O O Hf Hf O O Ce O O O Te Ce O O Te Te Ce O Ce O O O Te O O O O O", "tags": "110111110011111110000100100001110110001000001000001010101010001011100111111222121221212111212211212222212221112112122112121111122212212211122211111111111111111111111111", "positions_angstrom": [[10.24, 2.223, 11.938], [0.976, 3.284, 12.032], [5.498, 1.942, 7.966], [6.12, 8.149, 12.36], [8.814, 2.882, 12.291], [3.154, 7.405, 10.638], [2.292, 6.515, 9.583], [3.586, 8.374, 13.014], [8.62, 5.064, 6.866], [3.021, 6.167, 8.172], [3.964, 1.318, 12.64], [10.031, 5.319, 11.377], [2.583, 8.501, 11.728], [7.476, 3.742, 12.641], [1.891, 5.572, 12.732], [10.459, 0.229, 17.168], [8.717, 7.536, 11.273], [2.45, 4.68, 5.963], [6.457, 4.384, 8.195], [3.416, 8.642, 6.427], [3.221, 0.674, 7.606], [8.365, 5.817, 9.337], [1.993, 8.897, 7.223], [6.089, 3.212, 7.144], [2.214, -0.108, 14.622], [8.752, 9.887, 7.488], [2.376, 6.126, 6.657], [6.188, 8.374, 7.978], [5.011, 3.895, 6.14], [3.714, 1.657, 10.061], [1.033, 4.838, 11.589], [3.882, 0.556, 11.23], [9.232, 0.253, 6.189], [8.613, 5.984, 10.928], [1.899, 5.526, 14.365], [0.744, 7.982, 7.75], [3.233, 3.182, 7.959], [9.786, 8.64, 7.661], [1.009, 7.507, 9.28], [7.53, 5.58, 7.982], [8.826, 3.444, 6.767], [0.48, 1.343, 7.806], [0.002, 1.269, 6.246], [3.533, 9.895, 5.397], [1.846, 5.107, 10.214], [3.462, 3.5, 6.359], [7.404, 2.807, 6.296], [4.726, 8.61, 7.36], [8.807, 0.345, 8.807], [3.287, 2.171, 5.452], [1.12, 8.267, 12.311], [3.953, 1.818, 8.508], [2.632, 10.018, 11.143], [2.821, 0.724, 6.0], [0.738, 6.475, 14.961], [9.991, 2.781, 5.84], [6.16, 2.806, 12.498], [9.069, 2.975, 8.309], [6.395, 9.154, 11.078], [6.768, 6.92, 7.56], [9.789, 1.638, 8.866], [0.836, 6.633, 6.819], [5.293, 1.832, 13.519], [7.237, 9.408, 7.314], [5.206, 10.234, 10.946], [10.243, 1.703, 10.386], [0.153, 0.993, 12.847], [3.229, 7.18, 5.746], [1.272, 0.677, 5.486], [7.704, 9.988, 11.511], [7.467, 5.065, 11.675], [6.316, 8.447, 9.6], [9.08, 5.221, 20.541], [7.477, 9.273, 16.475], [9.024, 1.625, 20.654], [10.146, 5.238, 24.203], [2.089, 5.244, 24.242], [7.657, 3.496, 22.434], [2.58, 1.747, 18.854], [0.941, -0.012, 23.822], [7.458, 5.212, 16.671], [10.183, 3.487, 22.245], [2.09, 8.737, 24.242], [3.296, 6.34, 14.689], [4.891, 5.25, 24.184], [10.387, -0.016, 20.177], [3.521, 8.742, 22.707], [10.492, 3.455, 20.142], [7.333, 8.672, 18.452], [6.571, 0.12, 18.623], [4.892, 1.749, 24.185], [1.069, 1.667, 20.304], [10.183, 6.99, 22.246], [4.932, 6.994, 22.225], [4.085, 3.175, 18.537], [6.268, 1.771, 20.52], [8.774, 5.245, 22.73], [3.931, 5.184, 20.644], [8.774, 1.746, 22.729], [0.941, 6.99, 23.824], [7.659, 6.997, 22.434], [6.182, -0.002, 23.817], [4.891, 8.747, 24.181], [2.464, 8.709, 18.789], [0.943, 3.489, 23.824], [2.403, -0.01, 22.424], [4.931, 3.493, 22.229], [1.322, 3.383, 18.513], [1.714, 4.046, 14.917], [7.446, 4.249, 14.179], [6.184, 3.496, 23.817], [3.528, 6.914, 18.622], [6.197, 8.643, 20.159], [7.331, 5.247, 24.247], [3.739, 1.758, 20.564], [2.406, 3.493, 22.427], [10.146, 8.746, 24.201], [4.319, 6.897, 16.696], [3.698, -0.047, 18.676], [2.093, 1.739, 24.242], [6.651, 3.368, 18.563], [6.184, 6.997, 23.814], [9.096, 3.258, 18.76], [2.841, 8.296, 16.633], [4.966, 6.924, 20.088], [7.695, 1.733, 19.117], [6.346, 5.439, 19.856], [3.522, 1.742, 22.71], [7.334, 1.749, 24.252], [7.655, -0.001, 22.435], [5.226, 3.612, 20.144], [7.331, 8.749, 24.248], [3.522, 5.245, 22.709], [5.127, -0.02, 20.126], [2.403, 6.992, 22.422], [8.773, 8.748, 22.728], [0.237, 1.451, 16.168], [5.858, 7.48, 17.834], [0.948, 5.376, 19.862], [4.93, -0.004, 22.228], [10.151, 1.739, 24.198], [10.182, -0.014, 22.243], [10.13, 7.161, 20.058], [8.011, 5.017, 18.642], [4.403, 4.864, 16.532], [8.993, 8.913, 20.503], [1.851, 1.886, 14.701], [5.424, 7.67, 14.94], [8.544, 7.078, 18.752], [1.215, 0.052, 18.257], [4.814, 6.951, 13.331], [1.232, 8.588, 14.982], [10.344, 9.326, 16.393], [3.701, 8.701, 20.534], [8.679, 5.334, 15.273], [4.751, 3.022, 16.634], [7.375, 9.17, 14.529], [1.038, 8.83, 20.286], [9.766, 9.417, 11.76], [9.256, 0.34, 18.313], [9.468, 9.222, 13.733], [0.861, 7.339, 18.364], [1.273, 5.375, 17.94], [4.441, 2.744, 14.586], [3.063, 2.058, 16.661], [6.163, 0.618, 14.098], [8.125, 6.968, 14.613], [9.975, 5.247, 17.446]]}, "run_times": ["melt and quench of 2 cells with the learned potential PET-MAD, 64 runs (168 atoms): 3,313 to 7,117 s each on 4 vCPUs (AMD EPYC).", "r²SCAN relaxation, 127 runs (168 atoms): 425 to 18,325 s each on 16 vCPUs (AMD EPYC, Intel Xeon).", "HSE06 single point, 4 runs (168 atoms): 764 to 3,109 s each on 16 vCPUs (AMD EPYC, Intel Xeon)."]}